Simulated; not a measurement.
{"series": "A dangling bond takes a halogen from a molecule (the etchant: HCl; the atom's end groups: none; the atom's bonds to the solid: 3)", "what_changes": "the surface and its site", "about": "These values are gathered from the members' own records, and the series may have further members that aren't given here. A pair of members is compared in the methods that have both. The methods disagree on it if two put it in opposite orders, each by more than any stated margin, and it's otherwise too close to tell if one is within that margin. Signs are counted likewise. A percentage is null where the mean size is within the margin. Agreement between methods doesn't show that they're right.", "quantities": [{"quantity": "the barrier from the lowest earlier minimum on the surface to the saddle, in eV", "methods_and_checks": [{"for": ["4H-SiC(0001), with one H on each top Si atom; site 1; (*C)₃Si", "Ge(100)-(2×1), with one H on each dimer atom; site 1; (*Ge)₂(*GeH)Ge", "Ge(111), with one H on each top Ge atom; site 1; (*Ge)₃Ge", "Si(100)-(2×1), with one F on each dimer atom; site 1; (*Si)₂(*SiF)Si", "Si(100)-(2×1), with one H on each dimer atom; site 1; (*Si)₂(*SiH)Si", "Si(111), with one H on each top Si atom; site 1; (*Si)₃Si", "Si₀.₅Ge₀.₅(100)-(2×1), with one H on each dimer atom; site 1; (*Ge)₂(*SiH)Ge"], "about": "Plane-wave PAW DFT on slabs in VASP 6.6.1, with no zero-point terms. A learned potential proposed the structures, r²SCAN+rVV10 converged them, and any other method is a single point on those. For five abstractions of H from silanes and germane by H or Br atoms in the gas, whose measured activation energies are 0.03 to 0.22 eV, r²SCAN+rVV10 and HSE06-D3(BJ) gave no barrier, and CCSD(T) on r²SCAN+rVV10's paths was 67% too low, so all missed our mark. These checks, and any counts of repeated searches, are from calculations in our DFT code, another code. The quickest 26 of 28 steps that were searched afresh in both codes had the same sort of outcome, though in one a search found only a part of the path. Their r²SCAN+rVV10 barriers and other energies differed by a mean 0.018 eV (under 2%), and by at most 0.05 eV but for two reaction energies (0.13 and 0.28 eV), whose searches probably found different products. The other 2 weren't compared. RPBE has no dispersion term, so can put a state that dispersion binds, as it does a large adsorbed molecule, far too high. The methods' agreement is therefore also counted without it. A value “on a cluster” is a hybrid's on the slab, corrected to the named method on a cluster that is cut from it, and so isn't independent of that hybrid's."}, {"for": ["Si(100)-(2×1), with one Cl on each dimer atom; site 1; (*Si)₂(*SiCl)Si", "Si(110), with one H on each top Si atom; site 1; (*Si)(*SiH)₂Si"], "about": "Plane-wave PAW DFT on slabs in VASP 6.6.1, with no zero-point terms. A learned potential proposed the structures, r²SCAN+rVV10 converged them, and any other method is a single point on those. For five abstractions of H from silanes and germane by H or Br atoms in the gas, whose measured activation energies are 0.03 to 0.22 eV, r²SCAN+rVV10 and HSE06-D3(BJ) gave no barrier, and CCSD(T) on r²SCAN+rVV10's paths was 67% too low, so all missed our mark. These checks, and any counts of repeated searches, are from calculations in our DFT code, another code. The quickest 26 of 28 steps that were searched afresh in both codes had the same sort of outcome, though in one a search found only a part of the path. Their r²SCAN+rVV10 barriers and other energies differed by a mean 0.018 eV (under 2%), and by at most 0.05 eV but for two reaction energies (0.13 and 0.28 eV), whose searches probably found different products. The other 2 weren't compared. RPBE has no dispersion term, so can put a state that dispersion binds, as it does a large adsorbed molecule, far too high. The methods' agreement is therefore also counted without it."}], "members": [{"member": "4H-SiC(0001), with one H on each top Si atom; site 1; (*C)₃Si", "note": "Its own record lists a doubt.", "r²SCAN+rVV10": 0.47, "HSE06-D3(BJ)": 0.51, "rev-vdW-DF2": 0.44, "RPBE": 0.65}, {"member": "Ge(100)-(2×1), with one H on each dimer atom; site 1; (*Ge)₂(*GeH)Ge", "note": "Its own record lists a doubt.", "r²SCAN+rVV10": 1.04, "CCSD(T) on a cluster": 1.28, "HSE06-D3(BJ)": 1.15, "rev-vdW-DF2": 1.12, "RPBE": 1.06, "ωB97M-V on a cluster": 1.3}, {"member": "Ge(111), with one H on each top Ge atom; site 1; (*Ge)₃Ge", "note": "Its own record lists a doubt.", "r²SCAN+rVV10": 0.97, "HSE06-D3(BJ)": 1.07, "rev-vdW-DF2": 1.04, "RPBE": 1.15}, {"member": "Si(100)-(2×1), with one Cl on each dimer atom; site 1; (*Si)₂(*SiCl)Si", "note": "No path was found."}, {"member": "Si(100)-(2×1), with one F on each dimer atom; site 1; (*Si)₂(*SiF)Si", "note": "Its own record lists a doubt.", "r²SCAN+rVV10": 0.89, "CCSD(T) on a cluster": 1.19, "HSE06-D3(BJ)": 1.01, "rev-vdW-DF2": 0.87, "RPBE": 0.78, "ωB97M-V on a cluster": 1.14}, {"member": "Si(100)-(2×1), with one H on each dimer atom; site 1; (*Si)₂(*SiH)Si", "note": "Its own record lists a doubt.", "r²SCAN+rVV10": 0.75, "CCSD(T) on a cluster": 1.03, "HSE06-D3(BJ)": 0.9, "rev-vdW-DF2": 0.74, "RPBE": 0.78, "ωB97M-V on a cluster": 0.97}, {"member": "Si(110), with one H on each top Si atom; site 1; (*Si)(*SiH)₂Si", "note": "No path was found."}, {"member": "Si(111), with one H on each top Si atom; site 1; (*Si)₃Si", "note": "Its own record lists a doubt.", "r²SCAN+rVV10": 0.69, "CCSD(T) on a cluster": 0.96, "HSE06-D3(BJ)": 0.85, "rev-vdW-DF2": 0.69, "RPBE": 0.86, "ωB97M-V on a cluster": 0.91}, {"member": "Si₀.₅Ge₀.₅(100)-(2×1), with one H on each dimer atom; site 1; (*Ge)₂(*SiH)Ge", "note": "Its own record lists a doubt.", "r²SCAN+rVV10": 1.02, "CCSD(T) on a cluster": 1.27, "HSE06-D3(BJ)": 1.14, "rev-vdW-DF2": 1.08, "RPBE": 1.07, "ωB97M-V on a cluster": 1.28}], "agreement": {"margin": 0.03, "all methods but RPBE and CCSD(T) on a cluster and ωB97M-V on a cluster": {"on_each_member's_sign": {"agree": 7, "disagree": 0}, "on_each_pair's_order": {"agree": 20, "disagree": 0, "too_close_to_tell": 1}}, "all methods": {"on_each_member's_sign": {"agree": 7, "disagree": 0}, "on_each_pair's_order": {"agree": 15, "disagree": 4, "too_close_to_tell": 2}}, "HSE06-D3(BJ) against r²SCAN+rVV10": {"on_each_member's_sign": {"agree": 7, "disagree": 0}, "on_each_pair's_order": {"agree": 20, "disagree": 0, "too_close_to_tell": 1}, "mean_difference": 0.114, "mean_absolute_difference_as_percent_of_the_mean_size": 13.7, "mean_absolute_difference_in_changes_between_members_as_percent_of_their_mean_size": 18.1}, "rev-vdW-DF2 against r²SCAN+rVV10": {"on_each_member's_sign": {"agree": 7, "disagree": 0}, "on_each_pair's_order": {"agree": 20, "disagree": 0, "too_close_to_tell": 1}, "mean_difference": 0.0214, "mean_absolute_difference_as_percent_of_the_mean_size": 4.6, "mean_absolute_difference_in_changes_between_members_as_percent_of_their_mean_size": 22.4}, "RPBE against r²SCAN+rVV10": {"on_each_member's_sign": {"agree": 7, "disagree": 0}, "on_each_pair's_order": {"agree": 15, "disagree": 4, "too_close_to_tell": 2}, "mean_difference": 0.0743, "mean_absolute_difference_as_percent_of_the_mean_size": 12.7, "mean_absolute_difference_in_changes_between_members_as_percent_of_their_mean_size": 51.4}, "CCSD(T) on a cluster against r²SCAN+rVV10": {"on_each_member's_sign": {"agree": 5, "disagree": 0}, "on_each_pair's_order": {"agree": 9, "disagree": 0, "too_close_to_tell": 1}, "mean_difference": 0.268, "mean_absolute_difference_as_percent_of_the_mean_size": 30.5, "mean_absolute_difference_in_changes_between_members_as_percent_of_their_mean_size": 15.5}, "ωB97M-V on a cluster against r²SCAN+rVV10": {"on_each_member's_sign": {"agree": 5, "disagree": 0}, "on_each_pair's_order": {"agree": 9, "disagree": 0, "too_close_to_tell": 1}, "mean_difference": 0.242, "mean_absolute_difference_as_percent_of_the_mean_size": 27.6, "mean_absolute_difference_in_changes_between_members_as_percent_of_their_mean_size": 12.4}}}, {"quantity": "the largest rise on the whole way from the reactants to the products, any desorption included, in eV", "methods_and_checks": [{"for": ["4H-SiC(0001), with one H on each top Si atom; site 1; (*C)₃Si", "Ge(100)-(2×1), with one H on each dimer atom; site 1; (*Ge)₂(*GeH)Ge", "Ge(111), with one H on each top Ge atom; site 1; (*Ge)₃Ge", "Si(100)-(2×1), with one F on each dimer atom; site 1; (*Si)₂(*SiF)Si", "Si(100)-(2×1), with one H on each dimer atom; site 1; (*Si)₂(*SiH)Si", "Si(111), with one H on each top Si atom; site 1; (*Si)₃Si", "Si₀.₅Ge₀.₅(100)-(2×1), with one H on each dimer atom; site 1; (*Ge)₂(*SiH)Ge"], "about": "Plane-wave PAW DFT on slabs in VASP 6.6.1, with no zero-point terms. A learned potential proposed the structures, r²SCAN+rVV10 converged them, and any other method is a single point on those. For five abstractions of H from silanes and germane by H or Br atoms in the gas, whose measured activation energies are 0.03 to 0.22 eV, r²SCAN+rVV10 and HSE06-D3(BJ) gave no barrier, and CCSD(T) on r²SCAN+rVV10's paths was 67% too low, so all missed our mark. These checks, and any counts of repeated searches, are from calculations in our DFT code, another code. The quickest 26 of 28 steps that were searched afresh in both codes had the same sort of outcome, though in one a search found only a part of the path. Their r²SCAN+rVV10 barriers and other energies differed by a mean 0.018 eV (under 2%), and by at most 0.05 eV but for two reaction energies (0.13 and 0.28 eV), whose searches probably found different products. The other 2 weren't compared. RPBE has no dispersion term, so can put a state that dispersion binds, as it does a large adsorbed molecule, far too high. The methods' agreement is therefore also counted without it. A value “on a cluster” is a hybrid's on the slab, corrected to the named method on a cluster that is cut from it, and so isn't independent of that hybrid's."}, {"for": ["Si(100)-(2×1), with one Cl on each dimer atom; site 1; (*Si)₂(*SiCl)Si", "Si(110), with one H on each top Si atom; site 1; (*Si)(*SiH)₂Si"], "about": "Plane-wave PAW DFT on slabs in VASP 6.6.1, with no zero-point terms. A learned potential proposed the structures, r²SCAN+rVV10 converged them, and any other method is a single point on those. For five abstractions of H from silanes and germane by H or Br atoms in the gas, whose measured activation energies are 0.03 to 0.22 eV, r²SCAN+rVV10 and HSE06-D3(BJ) gave no barrier, and CCSD(T) on r²SCAN+rVV10's paths was 67% too low, so all missed our mark. These checks, and any counts of repeated searches, are from calculations in our DFT code, another code. The quickest 26 of 28 steps that were searched afresh in both codes had the same sort of outcome, though in one a search found only a part of the path. Their r²SCAN+rVV10 barriers and other energies differed by a mean 0.018 eV (under 2%), and by at most 0.05 eV but for two reaction energies (0.13 and 0.28 eV), whose searches probably found different products. The other 2 weren't compared. RPBE has no dispersion term, so can put a state that dispersion binds, as it does a large adsorbed molecule, far too high. The methods' agreement is therefore also counted without it."}], "members": [{"member": "4H-SiC(0001), with one H on each top Si atom; site 1; (*C)₃Si", "note": "Its own record lists a doubt.", "r²SCAN+rVV10": 0.47, "HSE06-D3(BJ)": 0.51, "rev-vdW-DF2": 0.44, "RPBE": 0.65}, {"member": "Ge(100)-(2×1), with one H on each dimer atom; site 1; (*Ge)₂(*GeH)Ge", "note": "Its own record lists a doubt.", "r²SCAN+rVV10": 1.04, "CCSD(T) on a cluster": 1.28, "HSE06-D3(BJ)": 1.15, "rev-vdW-DF2": 1.17, "RPBE": 1.17, "ωB97M-V on a cluster": 1.3}, {"member": "Ge(111), with one H on each top Ge atom; site 1; (*Ge)₃Ge", "note": "Its own record lists a doubt.", "r²SCAN+rVV10": 0.97, "HSE06-D3(BJ)": 1.07, "rev-vdW-DF2": 1.08, "RPBE": 1.17}, {"member": "Si(100)-(2×1), with one Cl on each dimer atom; site 1; (*Si)₂(*SiCl)Si", "note": "No path was found."}, {"member": "Si(100)-(2×1), with one F on each dimer atom; site 1; (*Si)₂(*SiF)Si", "note": "Its own record lists a doubt.", "r²SCAN+rVV10": 0.89, "CCSD(T) on a cluster": 1.19, "HSE06-D3(BJ)": 1.01, "rev-vdW-DF2": 0.87, "RPBE": 0.92, "ωB97M-V on a cluster": 1.14}, {"member": "Si(100)-(2×1), with one H on each dimer atom; site 1; (*Si)₂(*SiH)Si", "note": "Its own record lists a doubt.", "r²SCAN+rVV10": 0.75, "CCSD(T) on a cluster": 1.03, "HSE06-D3(BJ)": 0.9, "rev-vdW-DF2": 0.74, "RPBE": 0.81, "ωB97M-V on a cluster": 0.97}, {"member": "Si(110), with one H on each top Si atom; site 1; (*Si)(*SiH)₂Si", "note": "No path was found."}, {"member": "Si(111), with one H on each top Si atom; site 1; (*Si)₃Si", "note": "Its own record lists a doubt.", "r²SCAN+rVV10": 0.69, "CCSD(T) on a cluster": 0.96, "HSE06-D3(BJ)": 0.85, "rev-vdW-DF2": 0.69, "RPBE": 0.86, "ωB97M-V on a cluster": 0.91}, {"member": "Si₀.₅Ge₀.₅(100)-(2×1), with one H on each dimer atom; site 1; (*Ge)₂(*SiH)Ge", "note": "Its own record lists a doubt.", "r²SCAN+rVV10": 1.02, "CCSD(T) on a cluster": 1.27, "HSE06-D3(BJ)": 1.14, "rev-vdW-DF2": 1.14, "RPBE": 1.15, "ωB97M-V on a cluster": 1.28}], "agreement": {"margin": 0.03, "all methods but RPBE and CCSD(T) on a cluster and ωB97M-V on a cluster": {"on_each_member's_sign": {"agree": 7, "disagree": 0}, "on_each_pair's_order": {"agree": 20, "disagree": 0, "too_close_to_tell": 1}}, "all methods": {"on_each_member's_sign": {"agree": 7, "disagree": 0}, "on_each_pair's_order": {"agree": 17, "disagree": 1, "too_close_to_tell": 3}}, "HSE06-D3(BJ) against r²SCAN+rVV10": {"on_each_member's_sign": {"agree": 7, "disagree": 0}, "on_each_pair's_order": {"agree": 20, "disagree": 0, "too_close_to_tell": 1}, "mean_difference": 0.114, "mean_absolute_difference_as_percent_of_the_mean_size": 13.7, "mean_absolute_difference_in_changes_between_members_as_percent_of_their_mean_size": 18.1}, "rev-vdW-DF2 against r²SCAN+rVV10": {"on_each_member's_sign": {"agree": 7, "disagree": 0}, "on_each_pair's_order": {"agree": 20, "disagree": 0, "too_close_to_tell": 1}, "mean_difference": 0.0429, "mean_absolute_difference_as_percent_of_the_mean_size": 7.2, "mean_absolute_difference_in_changes_between_members_as_percent_of_their_mean_size": 34.0}, "RPBE against r²SCAN+rVV10": {"on_each_member's_sign": {"agree": 7, "disagree": 0}, "on_each_pair's_order": {"agree": 17, "disagree": 1, "too_close_to_tell": 3}, "mean_difference": 0.129, "mean_absolute_difference_as_percent_of_the_mean_size": 15.4, "mean_absolute_difference_in_changes_between_members_as_percent_of_their_mean_size": 30.5}, "CCSD(T) on a cluster against r²SCAN+rVV10": {"on_each_member's_sign": {"agree": 5, "disagree": 0}, "on_each_pair's_order": {"agree": 9, "disagree": 0, "too_close_to_tell": 1}, "mean_difference": 0.268, "mean_absolute_difference_as_percent_of_the_mean_size": 30.5, "mean_absolute_difference_in_changes_between_members_as_percent_of_their_mean_size": 15.5}, "ωB97M-V on a cluster against r²SCAN+rVV10": {"on_each_member's_sign": {"agree": 5, "disagree": 0}, "on_each_pair's_order": {"agree": 9, "disagree": 0, "too_close_to_tell": 1}, "mean_difference": 0.242, "mean_absolute_difference_as_percent_of_the_mean_size": 27.6, "mean_absolute_difference_in_changes_between_members_as_percent_of_their_mean_size": 12.4}}}, {"quantity": "the saddle's energy from the gas, in eV", "methods_and_checks": [{"for": ["4H-SiC(0001), with one H on each top Si atom; site 1; (*C)₃Si", "Ge(100)-(2×1), with one H on each dimer atom; site 1; (*Ge)₂(*GeH)Ge", "Ge(111), with one H on each top Ge atom; site 1; (*Ge)₃Ge", "Si(100)-(2×1), with one F on each dimer atom; site 1; (*Si)₂(*SiF)Si", "Si(100)-(2×1), with one H on each dimer atom; site 1; (*Si)₂(*SiH)Si", "Si(111), with one H on each top Si atom; site 1; (*Si)₃Si", "Si₀.₅Ge₀.₅(100)-(2×1), with one H on each dimer atom; site 1; (*Ge)₂(*SiH)Ge"], "about": "Plane-wave PAW DFT on slabs in VASP 6.6.1, with no zero-point terms. A learned potential proposed the structures, r²SCAN+rVV10 converged them, and any other method is a single point on those. For five abstractions of H from silanes and germane by H or Br atoms in the gas, whose measured activation energies are 0.03 to 0.22 eV, r²SCAN+rVV10 and HSE06-D3(BJ) gave no barrier, and CCSD(T) on r²SCAN+rVV10's paths was 67% too low, so all missed our mark. These checks, and any counts of repeated searches, are from calculations in our DFT code, another code. The quickest 26 of 28 steps that were searched afresh in both codes had the same sort of outcome, though in one a search found only a part of the path. Their r²SCAN+rVV10 barriers and other energies differed by a mean 0.018 eV (under 2%), and by at most 0.05 eV but for two reaction energies (0.13 and 0.28 eV), whose searches probably found different products. The other 2 weren't compared. RPBE has no dispersion term, so can put a state that dispersion binds, as it does a large adsorbed molecule, far too high. The methods' agreement is therefore also counted without it. A value “on a cluster” is a hybrid's on the slab, corrected to the named method on a cluster that is cut from it, and so isn't independent of that hybrid's."}, {"for": ["Si(100)-(2×1), with one Cl on each dimer atom; site 1; (*Si)₂(*SiCl)Si", "Si(110), with one H on each top Si atom; site 1; (*Si)(*SiH)₂Si"], "about": "Plane-wave PAW DFT on slabs in VASP 6.6.1, with no zero-point terms. A learned potential proposed the structures, r²SCAN+rVV10 converged them, and any other method is a single point on those. For five abstractions of H from silanes and germane by H or Br atoms in the gas, whose measured activation energies are 0.03 to 0.22 eV, r²SCAN+rVV10 and HSE06-D3(BJ) gave no barrier, and CCSD(T) on r²SCAN+rVV10's paths was 67% too low, so all missed our mark. These checks, and any counts of repeated searches, are from calculations in our DFT code, another code. The quickest 26 of 28 steps that were searched afresh in both codes had the same sort of outcome, though in one a search found only a part of the path. Their r²SCAN+rVV10 barriers and other energies differed by a mean 0.018 eV (under 2%), and by at most 0.05 eV but for two reaction energies (0.13 and 0.28 eV), whose searches probably found different products. The other 2 weren't compared. RPBE has no dispersion term, so can put a state that dispersion binds, as it does a large adsorbed molecule, far too high. The methods' agreement is therefore also counted without it."}], "members": [{"member": "4H-SiC(0001), with one H on each top Si atom; site 1; (*C)₃Si", "note": "Its own record lists a doubt.", "r²SCAN+rVV10": 0.2, "CCSD(T) on a cluster": 0.42, "HSE06-D3(BJ)": 0.21, "rev-vdW-DF2": 0.17, "RPBE": 0.64, "ωB97M-V on a cluster": 0.34}, {"member": "Ge(100)-(2×1), with one H on each dimer atom; site 1; (*Ge)₂(*GeH)Ge", "note": "Its own record lists a doubt.", "r²SCAN+rVV10": 0.8, "CCSD(T) on a cluster": 1.08, "HSE06-D3(BJ)": 0.87, "rev-vdW-DF2": 0.88, "RPBE": 1.17, "ωB97M-V on a cluster": 1.09}, {"member": "Ge(111), with one H on each top Ge atom; site 1; (*Ge)₃Ge", "note": "Its own record lists a doubt.", "r²SCAN+rVV10": 0.76, "CCSD(T) on a cluster": 1.03, "HSE06-D3(BJ)": 0.82, "rev-vdW-DF2": 0.84, "RPBE": 1.17, "ωB97M-V on a cluster": 1.03}, {"member": "Si(100)-(2×1), with one Cl on each dimer atom; site 1; (*Si)₂(*SiCl)Si", "note": "No path was found."}, {"member": "Si(100)-(2×1), with one F on each dimer atom; site 1; (*Si)₂(*SiF)Si", "note": "Its own record lists a doubt.", "r²SCAN+rVV10": 0.59, "CCSD(T) on a cluster": 0.92, "HSE06-D3(BJ)": 0.71, "rev-vdW-DF2": 0.59, "RPBE": 0.92, "ωB97M-V on a cluster": 0.86}, {"member": "Si(100)-(2×1), with one H on each dimer atom; site 1; (*Si)₂(*SiH)Si", "note": "Its own record lists a doubt.", "r²SCAN+rVV10": 0.52, "CCSD(T) on a cluster": 0.87, "HSE06-D3(BJ)": 0.63, "rev-vdW-DF2": 0.49, "RPBE": 0.81, "ωB97M-V on a cluster": 0.8}, {"member": "Si(110), with one H on each top Si atom; site 1; (*Si)(*SiH)₂Si", "note": "No path was found."}, {"member": "Si(111), with one H on each top Si atom; site 1; (*Si)₃Si", "note": "Its own record lists a doubt.", "r²SCAN+rVV10": 0.49, "CCSD(T) on a cluster": 0.84, "HSE06-D3(BJ)": 0.61, "rev-vdW-DF2": 0.46, "RPBE": 0.83, "ωB97M-V on a cluster": 0.78}, {"member": "Si₀.₅Ge₀.₅(100)-(2×1), with one H on each dimer atom; site 1; (*Ge)₂(*SiH)Ge", "note": "Its own record lists a doubt.", "r²SCAN+rVV10": 0.8, "CCSD(T) on a cluster": 1.09, "HSE06-D3(BJ)": 0.88, "rev-vdW-DF2": 0.85, "RPBE": 1.15, "ωB97M-V on a cluster": 1.09}], "agreement": {"margin": 0.03, "all methods but CCSD(T) on a cluster and RPBE and ωB97M-V on a cluster": {"on_each_member's_sign": {"agree": 7, "disagree": 0}, "on_each_pair's_order": {"agree": 18, "disagree": 0, "too_close_to_tell": 3}}, "all methods": {"on_each_member's_sign": {"agree": 7, "disagree": 0}, "on_each_pair's_order": {"agree": 17, "disagree": 0, "too_close_to_tell": 4}}, "HSE06-D3(BJ) against r²SCAN+rVV10": {"on_each_member's_sign": {"agree": 7, "disagree": 0}, "on_each_pair's_order": {"agree": 19, "disagree": 0, "too_close_to_tell": 2}, "mean_difference": 0.0814, "mean_absolute_difference_as_percent_of_the_mean_size": 13.7, "mean_absolute_difference_in_changes_between_members_as_percent_of_their_mean_size": 18.4}, "rev-vdW-DF2 against r²SCAN+rVV10": {"on_each_member's_sign": {"agree": 7, "disagree": 0}, "on_each_pair's_order": {"agree": 18, "disagree": 0, "too_close_to_tell": 3}, "mean_difference": 0.0171, "mean_absolute_difference_as_percent_of_the_mean_size": 7.2, "mean_absolute_difference_in_changes_between_members_as_percent_of_their_mean_size": 23.7}, "CCSD(T) on a cluster against r²SCAN+rVV10": {"on_each_member's_sign": {"agree": 7, "disagree": 0}, "on_each_pair's_order": {"agree": 19, "disagree": 0, "too_close_to_tell": 2}, "mean_difference": 0.299, "mean_absolute_difference_as_percent_of_the_mean_size": 50.2, "mean_absolute_difference_in_changes_between_members_as_percent_of_their_mean_size": 22.6}, "RPBE against r²SCAN+rVV10": {"on_each_member's_sign": {"agree": 7, "disagree": 0}, "on_each_pair's_order": {"agree": 17, "disagree": 0, "too_close_to_tell": 4}, "mean_difference": 0.361, "mean_absolute_difference_as_percent_of_the_mean_size": 60.8, "mean_absolute_difference_in_changes_between_members_as_percent_of_their_mean_size": 24.1}, "ωB97M-V on a cluster against r²SCAN+rVV10": {"on_each_member's_sign": {"agree": 7, "disagree": 0}, "on_each_pair's_order": {"agree": 19, "disagree": 0, "too_close_to_tell": 2}, "mean_difference": 0.261, "mean_absolute_difference_as_percent_of_the_mean_size": 44.0, "mean_absolute_difference_in_changes_between_members_as_percent_of_their_mean_size": 19.2}}}, {"quantity": "the adsorption energy, in eV", "methods_and_checks": [{"for": ["4H-SiC(0001), with one H on each top Si atom; site 1; (*C)₃Si", "Ge(100)-(2×1), with one H on each dimer atom; site 1; (*Ge)₂(*GeH)Ge", "Ge(111), with one H on each top Ge atom; site 1; (*Ge)₃Ge", "Si(100)-(2×1), with one F on each dimer atom; site 1; (*Si)₂(*SiF)Si", "Si(100)-(2×1), with one H on each dimer atom; site 1; (*Si)₂(*SiH)Si", "Si(111), with one H on each top Si atom; site 1; (*Si)₃Si", "Si₀.₅Ge₀.₅(100)-(2×1), with one H on each dimer atom; site 1; (*Ge)₂(*SiH)Ge"], "about": "Plane-wave PAW DFT on slabs in VASP 6.6.1, with no zero-point terms. A learned potential proposed the structures, r²SCAN+rVV10 converged them, and any other method is a single point on those. For five abstractions of H from silanes and germane by H or Br atoms in the gas, whose measured activation energies are 0.03 to 0.22 eV, r²SCAN+rVV10 and HSE06-D3(BJ) gave no barrier, and CCSD(T) on r²SCAN+rVV10's paths was 67% too low, so all missed our mark. These checks, and any counts of repeated searches, are from calculations in our DFT code, another code. The quickest 26 of 28 steps that were searched afresh in both codes had the same sort of outcome, though in one a search found only a part of the path. Their r²SCAN+rVV10 barriers and other energies differed by a mean 0.018 eV (under 2%), and by at most 0.05 eV but for two reaction energies (0.13 and 0.28 eV), whose searches probably found different products. The other 2 weren't compared. RPBE has no dispersion term, so can put a state that dispersion binds, as it does a large adsorbed molecule, far too high. The methods' agreement is therefore also counted without it. A value “on a cluster” is a hybrid's on the slab, corrected to the named method on a cluster that is cut from it, and so isn't independent of that hybrid's."}, {"for": ["Si(110), with one H on each top Si atom; site 1; (*Si)(*SiH)₂Si"], "about": "Plane-wave PAW DFT on slabs in VASP 6.6.1, with no zero-point terms. A learned potential proposed the structures, r²SCAN+rVV10 converged them, and any other method is a single point on those. For five abstractions of H from silanes and germane by H or Br atoms in the gas, whose measured activation energies are 0.03 to 0.22 eV, r²SCAN+rVV10 and HSE06-D3(BJ) gave no barrier, and CCSD(T) on r²SCAN+rVV10's paths was 67% too low, so all missed our mark. These checks, and any counts of repeated searches, are from calculations in our DFT code, another code. The quickest 26 of 28 steps that were searched afresh in both codes had the same sort of outcome, though in one a search found only a part of the path. Their r²SCAN+rVV10 barriers and other energies differed by a mean 0.018 eV (under 2%), and by at most 0.05 eV but for two reaction energies (0.13 and 0.28 eV), whose searches probably found different products. The other 2 weren't compared. RPBE has no dispersion term, so can put a state that dispersion binds, as it does a large adsorbed molecule, far too high. The methods' agreement is therefore also counted without it."}], "members": [{"member": "4H-SiC(0001), with one H on each top Si atom; site 1; (*C)₃Si", "note": "Its own record lists a doubt.", "r²SCAN+rVV10": -0.27, "HSE06-D3(BJ)": -0.31, "rev-vdW-DF2": -0.28, "RPBE": -0.01}, {"member": "Ge(100)-(2×1), with one H on each dimer atom; site 1; (*Ge)₂(*GeH)Ge", "note": "Its own record lists a doubt.", "r²SCAN+rVV10": -0.23, "CCSD(T) on a cluster": -0.21, "HSE06-D3(BJ)": -0.27, "rev-vdW-DF2": -0.24, "RPBE": 0.11, "ωB97M-V on a cluster": -0.21}, {"member": "Ge(111), with one H on each top Ge atom; site 1; (*Ge)₃Ge", "note": "Its own record lists a doubt.", "r²SCAN+rVV10": -0.21, "HSE06-D3(BJ)": -0.24, "rev-vdW-DF2": -0.2, "RPBE": 0.02}, {"member": "Si(100)-(2×1), with one F on each dimer atom; site 1; (*Si)₂(*SiF)Si", "note": "Its own record lists a doubt.", "r²SCAN+rVV10": -0.3, "CCSD(T) on a cluster": -0.27, "HSE06-D3(BJ)": -0.3, "rev-vdW-DF2": -0.29, "RPBE": 0.14, "ωB97M-V on a cluster": -0.29}, {"member": "Si(100)-(2×1), with one H on each dimer atom; site 1; (*Si)₂(*SiH)Si", "note": "Its own record lists a doubt.", "r²SCAN+rVV10": -0.23, "CCSD(T) on a cluster": -0.16, "HSE06-D3(BJ)": -0.27, "rev-vdW-DF2": -0.25, "RPBE": 0.04, "ωB97M-V on a cluster": -0.18}, {"member": "Si(110), with one H on each top Si atom; site 1; (*Si)(*SiH)₂Si", "note": "Its own record lists a doubt.", "r²SCAN+rVV10": -0.22, "HSE06-D3(BJ)": -0.26, "rev-vdW-DF2": -0.25, "RPBE": -0.01}, {"member": "Si(111), with one H on each top Si atom; site 1; (*Si)₃Si", "note": "Its own record lists a doubt.", "r²SCAN+rVV10": -0.2, "CCSD(T) on a cluster": -0.11, "HSE06-D3(BJ)": -0.24, "rev-vdW-DF2": -0.23, "RPBE": -0.03, "ωB97M-V on a cluster": -0.13}, {"member": "Si₀.₅Ge₀.₅(100)-(2×1), with one H on each dimer atom; site 1; (*Ge)₂(*SiH)Ge", "note": "Its own record lists a doubt.", "r²SCAN+rVV10": -0.23, "CCSD(T) on a cluster": -0.18, "HSE06-D3(BJ)": -0.26, "rev-vdW-DF2": -0.23, "RPBE": 0.08, "ωB97M-V on a cluster": -0.19}], "agreement": {"margin": 0.03, "all methods but RPBE and CCSD(T) on a cluster and ωB97M-V on a cluster": {"on_each_member's_sign": {"agree": 8, "disagree": 0}, "on_each_pair's_order": {"agree": 8, "disagree": 0, "too_close_to_tell": 20}}, "all methods": {"on_each_member's_sign": {"agree": 0, "disagree": 4, "too_close_to_tell": 4}, "on_each_pair's_order": {"agree": 2, "disagree": 10, "too_close_to_tell": 16}}, "HSE06-D3(BJ) against r²SCAN+rVV10": {"on_each_member's_sign": {"agree": 8, "disagree": 0}, "on_each_pair's_order": {"agree": 10, "disagree": 0, "too_close_to_tell": 18}, "mean_difference": -0.0325, "mean_absolute_difference_as_percent_of_the_mean_size": 13.8, "mean_absolute_difference_in_changes_between_members_as_percent_of_their_mean_size": 35.0}, "rev-vdW-DF2 against r²SCAN+rVV10": {"on_each_member's_sign": {"agree": 8, "disagree": 0}, "on_each_pair's_order": {"agree": 10, "disagree": 0, "too_close_to_tell": 18}, "mean_difference": -0.01, "mean_absolute_difference_as_percent_of_the_mean_size": 6.3, "mean_absolute_difference_in_changes_between_members_as_percent_of_their_mean_size": 52.4}, "RPBE against r²SCAN+rVV10": {"on_each_member's_sign": {"agree": 0, "disagree": 4, "too_close_to_tell": 4}, "on_each_pair's_order": {"agree": 3, "disagree": 5, "too_close_to_tell": 20}, "mean_difference": 0.279, "mean_absolute_difference_as_percent_of_the_mean_size": 118.0, "mean_absolute_difference_in_changes_between_members_as_percent_of_their_mean_size": 270.9}, "CCSD(T) on a cluster against r²SCAN+rVV10": {"on_each_member's_sign": {"agree": 5, "disagree": 0}, "on_each_pair's_order": {"agree": 4, "disagree": 0, "too_close_to_tell": 6}, "mean_difference": 0.052, "mean_absolute_difference_as_percent_of_the_mean_size": 21.8, "mean_absolute_difference_in_changes_between_members_as_percent_of_their_mean_size": 90.0}, "ωB97M-V on a cluster against r²SCAN+rVV10": {"on_each_member's_sign": {"agree": 5, "disagree": 0}, "on_each_pair's_order": {"agree": 4, "disagree": 0, "too_close_to_tell": 6}, "mean_difference": 0.038, "mean_absolute_difference_as_percent_of_the_mean_size": 16.0, "mean_absolute_difference_in_changes_between_members_as_percent_of_their_mean_size": 75.0}}}, {"quantity": "the reaction energy, in eV", "methods_and_checks": [{"for": ["4H-SiC(0001), with one H on each top Si atom; site 1; (*C)₃Si", "Ge(100)-(2×1), with one H on each dimer atom; site 1; (*Ge)₂(*GeH)Ge", "Ge(111), with one H on each top Ge atom; site 1; (*Ge)₃Ge", "Si(100)-(2×1), with one F on each dimer atom; site 1; (*Si)₂(*SiF)Si", "Si(100)-(2×1), with one H on each dimer atom; site 1; (*Si)₂(*SiH)Si", "Si(111), with one H on each top Si atom; site 1; (*Si)₃Si", "Si₀.₅Ge₀.₅(100)-(2×1), with one H on each dimer atom; site 1; (*Ge)₂(*SiH)Ge"], "about": "Plane-wave PAW DFT on slabs in VASP 6.6.1, with no zero-point terms. A learned potential proposed the structures, r²SCAN+rVV10 converged them, and any other method is a single point on those. For five abstractions of H from silanes and germane by H or Br atoms in the gas, whose measured activation energies are 0.03 to 0.22 eV, r²SCAN+rVV10 and HSE06-D3(BJ) gave no barrier, and CCSD(T) on r²SCAN+rVV10's paths was 67% too low, so all missed our mark. These checks, and any counts of repeated searches, are from calculations in our DFT code, another code. The quickest 26 of 28 steps that were searched afresh in both codes had the same sort of outcome, though in one a search found only a part of the path. Their r²SCAN+rVV10 barriers and other energies differed by a mean 0.018 eV (under 2%), and by at most 0.05 eV but for two reaction energies (0.13 and 0.28 eV), whose searches probably found different products. The other 2 weren't compared. RPBE has no dispersion term, so can put a state that dispersion binds, as it does a large adsorbed molecule, far too high. The methods' agreement is therefore also counted without it. A value “on a cluster” is a hybrid's on the slab, corrected to the named method on a cluster that is cut from it, and so isn't independent of that hybrid's."}, {"for": ["Si(100)-(2×1), with one Cl on each dimer atom; site 1; (*Si)₂(*SiCl)Si", "Si(110), with one H on each top Si atom; site 1; (*Si)(*SiH)₂Si"], "about": "Plane-wave PAW DFT on slabs in VASP 6.6.1, with no zero-point terms. A learned potential proposed the structures, r²SCAN+rVV10 converged them, and any other method is a single point on those. For five abstractions of H from silanes and germane by H or Br atoms in the gas, whose measured activation energies are 0.03 to 0.22 eV, r²SCAN+rVV10 and HSE06-D3(BJ) gave no barrier, and CCSD(T) on r²SCAN+rVV10's paths was 67% too low, so all missed our mark. These checks, and any counts of repeated searches, are from calculations in our DFT code, another code. The quickest 26 of 28 steps that were searched afresh in both codes had the same sort of outcome, though in one a search found only a part of the path. Their r²SCAN+rVV10 barriers and other energies differed by a mean 0.018 eV (under 2%), and by at most 0.05 eV but for two reaction energies (0.13 and 0.28 eV), whose searches probably found different products. The other 2 weren't compared. RPBE has no dispersion term, so can put a state that dispersion binds, as it does a large adsorbed molecule, far too high. The methods' agreement is therefore also counted without it."}], "members": [{"member": "4H-SiC(0001), with one H on each top Si atom; site 1; (*C)₃Si", "note": "Its own record lists a doubt.", "r²SCAN+rVV10": -0.27, "CCSD(T) on a cluster": -0.42, "HSE06-D3(BJ)": -0.41, "rev-vdW-DF2": -0.13, "RPBE": 0.22, "ωB97M-V on a cluster": -0.53}, {"member": "Ge(100)-(2×1), with one H on each dimer atom; site 1; (*Ge)₂(*GeH)Ge", "note": "Its own record lists a doubt.", "r²SCAN+rVV10": 0.79, "CCSD(T) on a cluster": 0.81, "HSE06-D3(BJ)": 0.72, "rev-vdW-DF2": 0.94, "RPBE": 1.07, "ωB97M-V on a cluster": 0.79}, {"member": "Ge(111), with one H on each top Ge atom; site 1; (*Ge)₃Ge", "note": "Its own record lists a doubt.", "r²SCAN+rVV10": 0.74, "CCSD(T) on a cluster": 0.76, "HSE06-D3(BJ)": 0.67, "rev-vdW-DF2": 0.88, "RPBE": 1.05, "ωB97M-V on a cluster": 0.74}, {"member": "Si(100)-(2×1), with one Cl on each dimer atom; site 1; (*Si)₂(*SiCl)Si", "note": "Its own record lists a doubt.", "r²SCAN+rVV10": 0.36, "HSE06-D3(BJ)": 0.33, "rev-vdW-DF2": 0.47, "RPBE": 0.72}, {"member": "Si(100)-(2×1), with one F on each dimer atom; site 1; (*Si)₂(*SiF)Si", "note": "Its own record lists a doubt.", "r²SCAN+rVV10": 0.4, "CCSD(T) on a cluster": 0.43, "HSE06-D3(BJ)": 0.38, "rev-vdW-DF2": 0.51, "RPBE": 0.67, "ωB97M-V on a cluster": 0.34}, {"member": "Si(100)-(2×1), with one H on each dimer atom; site 1; (*Si)₂(*SiH)Si", "note": "Its own record lists a doubt.", "r²SCAN+rVV10": 0.31, "CCSD(T) on a cluster": 0.32, "HSE06-D3(BJ)": 0.28, "rev-vdW-DF2": 0.41, "RPBE": 0.57, "ωB97M-V on a cluster": 0.24}, {"member": "Si(110), with one H on each top Si atom; site 1; (*Si)(*SiH)₂Si", "note": "Its own record lists a doubt.", "r²SCAN+rVV10": 0.34, "HSE06-D3(BJ)": 0.29, "rev-vdW-DF2": 0.43, "RPBE": 0.69}, {"member": "Si(111), with one H on each top Si atom; site 1; (*Si)₃Si", "note": "Its own record lists a doubt.", "r²SCAN+rVV10": 0.28, "CCSD(T) on a cluster": 0.29, "HSE06-D3(BJ)": 0.25, "rev-vdW-DF2": 0.37, "RPBE": 0.58, "ωB97M-V on a cluster": 0.21}, {"member": "Si₀.₅Ge₀.₅(100)-(2×1), with one H on each dimer atom; site 1; (*Ge)₂(*SiH)Ge", "note": "Its own record lists a doubt.", "r²SCAN+rVV10": 0.78, "CCSD(T) on a cluster": 0.81, "HSE06-D3(BJ)": 0.72, "rev-vdW-DF2": 0.9, "RPBE": 1.04, "ωB97M-V on a cluster": 0.79}], "agreement": {"margin": 0.03, "all methods but CCSD(T) on a cluster and RPBE and ωB97M-V on a cluster": {"on_each_member's_sign": {"agree": 9, "disagree": 0}, "on_each_pair's_order": {"agree": 31, "disagree": 0, "too_close_to_tell": 5}}, "all methods": {"on_each_member's_sign": {"agree": 8, "disagree": 1}, "on_each_pair's_order": {"agree": 28, "disagree": 1, "too_close_to_tell": 7}}, "HSE06-D3(BJ) against r²SCAN+rVV10": {"on_each_member's_sign": {"agree": 9, "disagree": 0}, "on_each_pair's_order": {"agree": 32, "disagree": 0, "too_close_to_tell": 4}, "mean_difference": -0.0556, "mean_absolute_difference_as_percent_of_the_mean_size": 11.7, "mean_absolute_difference_in_changes_between_members_as_percent_of_their_mean_size": 10.7}, "rev-vdW-DF2 against r²SCAN+rVV10": {"on_each_member's_sign": {"agree": 9, "disagree": 0}, "on_each_pair's_order": {"agree": 31, "disagree": 0, "too_close_to_tell": 5}, "mean_difference": 0.117, "mean_absolute_difference_as_percent_of_the_mean_size": 24.6, "mean_absolute_difference_in_changes_between_members_as_percent_of_their_mean_size": 7.2}, "RPBE against r²SCAN+rVV10": {"on_each_member's_sign": {"agree": 8, "disagree": 1}, "on_each_pair's_order": {"agree": 28, "disagree": 1, "too_close_to_tell": 7}, "mean_difference": 0.32, "mean_absolute_difference_as_percent_of_the_mean_size": 67.4, "mean_absolute_difference_in_changes_between_members_as_percent_of_their_mean_size": 21.2}, "CCSD(T) on a cluster against r²SCAN+rVV10": {"on_each_member's_sign": {"agree": 7, "disagree": 0}, "on_each_pair's_order": {"agree": 19, "disagree": 0, "too_close_to_tell": 2}, "mean_difference": -0.00429, "mean_absolute_difference_as_percent_of_the_mean_size": 7.6, "mean_absolute_difference_in_changes_between_members_as_percent_of_their_mean_size": 12.8}, "ωB97M-V on a cluster against r²SCAN+rVV10": {"on_each_member's_sign": {"agree": 7, "disagree": 0}, "on_each_pair's_order": {"agree": 19, "disagree": 0, "too_close_to_tell": 2}, "mean_difference": -0.0643, "mean_absolute_difference_as_percent_of_the_mean_size": 13.2, "mean_absolute_difference_in_changes_between_members_as_percent_of_their_mean_size": 22.1}}}]}